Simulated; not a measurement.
{"formula": "BaSrSn", "space_group": "Pnma", "property": "band gap", "method": {"name": "HSE06, without phonons or spin–orbit coupling, but for the values that name the coupling", "program": "dft"}, "notes": ["The change that spin–orbit coupling makes to the gap is from HSE06 made self-consistent with it."], "structure": {"cell": {"a": 8.955, "b": 5.484, "c": 10.153}, "sites": [["Ba", "4c", 0.0228, 0.25, 0.1797], ["Sr", "4c", 0.1474, 0.25, 0.5754], ["Sn", "4c", 0.2643, 0.25, 0.8944]], "relaxed_in": "r²SCAN", "starting_structure": "a calculated one from the Alexandria database"}, "values": {"band_gap_eV": 0.46, "gap_type": "direct", "valence_top_at": "Γ", "conduction_bottom_at": "Γ", "least_direct_gap_eV": 0.46, "band_gap_with_spin_orbit_eV": 0.44, "least_direct_gap_with_spin_orbit_eV": 0.44}, "ground_state": {"method": "r²SCAN", "program": "dft", "energy_above_hull_meV_per_atom": 0, "band_gap_eV": 0.31, "band_gap_with_spin_orbit_eV": 0.3, "magnetic_order": "none"}, "notes_on_the_results": {"notes": ["The coupling changes the ground state's gap, and its direct gaps on average, by so little that the bands are taken not to be inverted by it."], "on_the_method": {"known_error": "In our tests on 27 semiconductors to which it gave under 1 eV, HSE06 missed the measured gap by 0.2 eV on average."}}, "run_times": {"this_property": ["HSE06 single point with band energies (12 atoms, 45 k-points, bands at 7 k-points): 33 s on 32 vCPUs (AMD EPYC).", "HSE06 single point with band energies (12 atoms, 8 k-points, bands at 5 k-points): 27 s on 16 vCPUs (AMD EPYC).", "HSE06+SOC single point (12 atoms, 45 k-points): 99 s on 32 vCPUs (AMD EPYC).", "Together these used 78 vCPU-minutes."]}}